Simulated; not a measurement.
{"series": "Decomposition of MOCl4 in the gas", "what_changes": "the metal M", "about": "These values are gathered from the members' own records, and the series may have further members that aren't given here. A pair of members is compared in the methods that have both. The methods disagree on it if two put it in opposite orders, each by more than any stated margin, and it's otherwise too close to tell if one is within that margin. Signs are counted likewise. A percentage is null where the mean size is within the margin. Agreement between methods doesn't show that they're right.", "quantities": [{"quantity": "log10 of the forward rate per second of the first step of decomposition, or of a ceiling on it, at 300 °C", "methods_and_checks": ["Single points in Gaussian bases in the DFT code, on PBE0-D3(BJ) structures, for the single steps that a search with the learned potential OrbMol-v2 found likeliest. Saddles have transition-state theory's rates, and bonds that break without one a ceiling, from rejoining at every collision. The rates are for 10 Pa of the vapour in 100 Pa of N2, and are forward ones alone, so less is lost where the products rejoin. Surfaces, chains and routes of several steps aren't counted, and can be far faster. Against 5 measured rates of silanes' and aluminium alkyls' eliminations at high pressure, the rates were off by a mean factor of 18.1 in ωB97M-V, 19.8 in PBE0-D3(BJ) and 86.0 in r²SCAN-D4. As free-energy barriers, in ωB97M-V, 8 differences between them of over 0.2 eV (0.68 on average) were 29% off, and 100% had the right sign. So ωB97M-V missed our pass mark (tenfold, with differences under 50% off and 85% right in sign). No transition metal's rate was checked, nor the slowing at low pressure."], "members": [{"member": "MoOCl4", "note": "In ωB97M-V at 300 °C the fastest is MoOCl4 → MoOCl3 + Cl, which has only a ceiling. Each channel is weighted by the share of the formula units that are in its reactant. Its own record has doubts.", "ωB97M-V": -0.9, "PBE0-D3(BJ)": -2.3, "r²SCAN-D4": -4.3, "ωB97M(2)": -2.4, "CCSD(T)": -1.6}, {"member": "WOCl4", "note": "In ωB97M-V at 300 °C the fastest is WOCl4 → WOCl3 + Cl, which has only a ceiling. Each channel is weighted by the share of the formula units that are in its reactant. Its own record has doubts.", "ωB97M-V": -7.3, "PBE0-D3(BJ)": -8.6, "r²SCAN-D4": -10.2, "ωB97M(2)": -8.5, "CCSD(T)": -7.8}], "agreement": {"margin": 0.5, "all methods": {"on_each_member's_sign": {"agree": 2, "disagree": 0}, "on_each_pair's_order": {"agree": 1, "disagree": 0}}, "PBE0-D3(BJ) against ωB97M-V": {"on_each_member's_sign": {"agree": 2, "disagree": 0}, "on_each_pair's_order": {"agree": 1, "disagree": 0}, "mean_difference": -1.35, "mean_absolute_difference_as_percent_of_the_mean_size": 32.9, "mean_absolute_difference_in_changes_between_members_as_percent_of_their_mean_size": 1.6}, "r²SCAN-D4 against ωB97M-V": {"on_each_member's_sign": {"agree": 2, "disagree": 0}, "on_each_pair's_order": {"agree": 1, "disagree": 0}, "mean_difference": -3.15, "mean_absolute_difference_as_percent_of_the_mean_size": 76.8, "mean_absolute_difference_in_changes_between_members_as_percent_of_their_mean_size": 7.8}, "ωB97M(2) against ωB97M-V": {"on_each_member's_sign": {"agree": 2, "disagree": 0}, "on_each_pair's_order": {"agree": 1, "disagree": 0}, "mean_difference": -1.35, "mean_absolute_difference_as_percent_of_the_mean_size": 32.9, "mean_absolute_difference_in_changes_between_members_as_percent_of_their_mean_size": 4.7}, "CCSD(T) against ωB97M-V": {"on_each_member's_sign": {"agree": 2, "disagree": 0}, "on_each_pair's_order": {"agree": 1, "disagree": 0}, "mean_difference": -0.6, "mean_absolute_difference_as_percent_of_the_mean_size": 14.6, "mean_absolute_difference_in_changes_between_members_as_percent_of_their_mean_size": 3.1}}}]}